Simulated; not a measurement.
{"kind": "the pinning of a ferroelectric domain wall by a point defect", "material": "GaN", "phase": "wurtzite (P6₃mc), whose non-polar parent has flat hexagonal layers. That phase is assumed, and needn't be the stable one, nor switch in practice", "condition": "on its own relaxed lattice", "wall": "180° wall on (21-30), an IDB* with a kink every 2½ cells, whose step moves those kinks", "defect": "Sc in place of Ga paired with a vacancy of N, with a charge of +1", "site": "at (0.333, 0.667, 0) and (−0.333, 0.333, 0) of the non-polar parent's cell", "method": "Plane-wave PAW DFT at 0 K, with no applied field and no zero-point energy, in our DFT code, whose builds are named with the runs below. The main method is r²SCAN+rVV10, on whose forces the structures were relaxed. The periodic cell has 216 sites and two walls, and is 28 Å long. Its vectors are held at the clean cell's, midway through a step. The defect repeats every 8.4 Å along the wall, one to 87 Å², and every energy is for that area. A uniform background balances its charge, with no correction. Its images make a charged sheet, whose field can attract a wall that is more polarisable than a domain. One wall was put at 8 places, 1.0 Å apart. At each, the defect began on its own site, wherever the switching had carried that, and its diffusion wasn't searched. Deep in a domain the defect lies 8.8 Å or more from either wall. Each time DFT relaxed it, the learned potential PET-MAD then relaxed 11 shaken copies, and DFT tried the lowest other forms that it found, and those from the wall's other places, if any. A wall's stated distance leaves out any slide or lean of under a fifth of a step. At its lowest place, the host's moves and any empty site count from a clean cell whose wall lies only about there, which can shift them by 0.1 Å or more. A climbing elastic band joins each place to the next. It began on the clean wall's path, and on another too where PET-MAD found a lower one from other orders of the moving rows. The values in r²SCAN, PBEsol, LDA and HSE06 are single points on the main method's structures, stretched to each one's own lattice, which tend to agree better than separate relaxations would. Our DFT code's energies are on a shifted 2×2×1 k-mesh, at a cutoff of 540 eV (510 in HSE06). Its search for lower electronic states was on for each of those points. They began as closed shells, and all of the main method's were also tested with spin.", "numerical_checks": "For 55 cases in AlN, GaN and ZnO, a cell of 1.5 or 2 times the area, with longer columns, changed 54 bindings by 0.012 eV on average (7% of their mean size, and 0.15 eV at most, though some under 0.04 eV rose by half or more), and one by 0.22 eV, or 46% (GaN's N vacancy with a charge of +3, which took another form in the wider cell). But the barrier through the defect, less the clean wall's, fell in 46 of the 47 that have one, on average by about 100% of its mean size, and in nine enough to change its sign. For three defects in PbTiO₃, at 2.25 times the area, those two changes were 27% and 87%. For six at HfO₂'s Pbca wall, at twice the area, they were 7% and 104%, and for a charged vacancy the second changed sign. At another of HfO₂'s (010) walls three bindings fell by 8 to 38%, most for a charged vacancy that had held the wall partway through a step. So barriers, and such bindings, hold only for the cell that is named. Other walls of fluorites, and the niobates, hadn't been compared so. In 16 cases VASP's bindings on the same structures differed by 4% on average. Three times as many shaken copies changed none of 15 defects in AlN, HfO₂ and PbTiO₃ by over 1 meV, but shakes can miss a lower form altogether. Only fluorites can have had such starts, and the method says if they did. ", "series": ["The 180° wall on (21-30), an IDB* with a kink every 2½ cells, whose step moves those kinks, in GaN, on its own relaxed lattice, with a defect at (0.333, 0.667, 0) and (−0.333, 0.333, 0) of the non-polar parent's cell, in a supercell of 216 sites, changing the defect"], "lab_check": "No measured barrier or binding energy was found, nor any directly measured wall energy, so those are unchecked. The main method met five of six marks on walls' structure and gap, which were set beforehand. At GaN's (10-10) wall one domain's Ga layers lie 7.5 pm along c from the other's N layers, against a measured 8 ± 1 (7% less), and the wall expands by 4.7 pm, against 0 ± 4, which is the miss (1.7% of the planes' spacing; Labat et al., doi:10.1021/acsnano.5b03857). That plane is lower than (11-20), as is seen. The gap there is unchanged within 0.4%, where luminescence suggests a fall of 0.55% (arXiv:1607.04036). That met its mark only barely, so small changes of a gap shouldn't be trusted. In GaN with 31% Sc, the steps between facing columns are 2% larger for the metals, and 15% smaller for N, than those imaged in a film that its authors modelled at that share (arXiv:2312.08645).", "frame": "The wall lies in the xy plane, with the domain A above it and B below, and a step moves it upwards, so that B grows. From the non-polar parent, A's cations are shifted against its anions towards +x, and B's towards −x, and at a 90° wall both towards +z as well. A row is a line of atoms along x.", "meanings": "The binding energy is how far the lowest of the wall's places lies below the defect deep in the domain that it prefers. It's about zero or negative for a defect that repels the wall. The highest climb is the largest rise from any place to a later one as the wall passes, where steps beyond those calculated are taken to have the clean barrier.", "binding_energy_eV": {"r²SCAN+rVV10": 0.486, "r²SCAN": 0.463, "PBEsol": 0.452, "LDA": 0.486, "HSE06": 0.448}, "energy_deep_in_B_less_that_deep_in_A_eV": {"r²SCAN+rVV10": 0.0, "r²SCAN": 0.0, "PBEsol": 0.001, "LDA": 0.0, "HSE06": 0.001}, "clean_wall's_barrier_eV": {"r²SCAN+rVV10": 1.138, "r²SCAN": 1.135, "PBEsol": 1.095, "LDA": 1.146, "HSE06": 1.137}, "highest_climb_to_pass_the_defect_upwards_and_downwards_eV": {"r²SCAN+rVV10": [1.626, 1.624], "r²SCAN": [1.601, 1.598], "PBEsol": [1.547, 1.547], "LDA": [1.632, 1.632], "HSE06": [1.589, 1.584]}, "agreement": "The methods agree on the sign of the defect's binding energy to the wall, and span 8% of the largest value. The methods agree on the sign of the highest climb to pass the defect, in the harder direction, less the clean wall's barrier, and span 7% of the largest value.", "as_the_wall_passes": {"states": ["defect deep in A", "wall 3.6 Å below the pair's middle", "top of band 1", "wall 2.6 Å below the pair's middle", "top of band 2", "wall 1.6 Å below the pair's middle", "top of band 3", "wall 0.5 Å below the pair's middle", "top of band 4", "wall 0.5 Å above the pair's middle", "top of band 5", "wall 1.6 Å above the pair's middle", "top of band 6", "wall 2.6 Å above the pair's middle", "top of band 7", "wall 3.6 Å above the pair's middle", "defect deep in B"], "energies_eV": {"r²SCAN+rVV10": [0.0, -0.038, 1.068, -0.098, 0.817, -0.334, 0.265, -0.486, 0.665, -0.438, 0.382, -0.251, 0.912, -0.01, 1.14, 0.001, 0.0], "r²SCAN": [0.0, -0.032, 1.075, -0.088, 0.827, -0.318, 0.298, -0.463, 0.686, -0.417, 0.411, -0.232, 0.92, -0.009, 1.138, 0.001, 0.0], "PBEsol": [0.0, -0.035, 1.027, -0.093, 0.788, -0.302, 0.295, -0.452, 0.652, -0.408, 0.378, -0.241, 0.858, -0.02, 1.087, -0.005, 0.001], "LDA": [0.0, -0.041, 1.069, -0.104, 0.82, -0.321, 0.296, -0.486, 0.669, -0.437, 0.376, -0.267, 0.89, -0.017, 1.141, -0.003, 0.0], "HSE06": [0.0, -0.014, 1.103, -0.059, 0.858, -0.307, 0.322, -0.448, 0.701, -0.412, 0.422, -0.22, 0.935, -0.009, 1.141, 0.001, 0.001]}}, "in_r²SCAN+rVV10": {"clean_wall_energy_mJ_per_m2": 390, "single_domain": {"lattice_Å": {"a": 3.177, "c": 5.174}, "change_of_polarisation_as_the_wall_passes_by_Berry_phases_µC_per_cm2": 268.4}, "deep_in_A": {"Sc in place of Ga": {"distances_to_the_nearest_counter_ions_Å": [2.02, 2.04, 2.06, 3.05, 3.62], "Bader_charge": 1.83}, "a vacancy of N": {"distances_of_the_nearest_counter_ions_from_the_empty_site_Å": [1.84, 1.93, 1.95, 1.98, 3.26]}, "from_the_first_part_to_the_second_Å": [-0.56, -0.59, -1.66], "furthest_move_of_a_host_atom": "N, by 0.10 Å"}, "deep_in_B": {"Sc in place of Ga": {"distances_to_the_nearest_counter_ions_Å": [2.02, 2.04, 2.06, 3.05, 3.62], "Bader_charge": 1.83}, "a vacancy of N": {"distances_of_the_nearest_counter_ions_from_the_empty_site_Å": [1.85, 1.93, 1.95, 1.98, 3.27]}, "from_the_first_part_to_the_second_Å": [0.56, -0.59, -1.66], "furthest_move_of_a_host_atom": "N, by 0.10 Å"}, "at_the_lowest_of_the_wall's_places": {"Sc in place of Ga": {"distances_to_the_nearest_counter_ions_Å": [2.01, 2.02, 2.11, 2.86, 3.58], "Bader_charge": 1.84}, "a vacancy of N": {"distances_of_the_nearest_counter_ions_from_the_empty_site_Å": [1.8, 1.83, 1.9, 2.09, 3.22]}, "from_the_first_part_to_the_second_Å": [0.18, -0.59, -1.73], "furthest_move_of_a_host_atom": "N, by 0.13 Å"}}, "from_the_last_filled_level_to_the_first_empty_one_on_the_k-mesh_deep_in_A_deep_in_B_and_at_the_lowest_place_eV": {"about": "The charged sheet bends the bands across this cell, which can narrow these by 1 eV or more, and in a squat cell its images can widen them. So they're neither the crystal's gap nor a lone defect's level.", "r²SCAN+rVV10": [2.25, 2.25, 2.35], "HSE06": [3.04, 3.03, 3.12], "with_the_walls_and_no_defect": {"r²SCAN+rVV10": 3.39, "HSE06": 4.23}}, "structure_in_r²SCAN+rVV10": {"about": "The atoms within 3.9 Å of the first-named part of the defect at the lowest of the wall's places, in Å from it.", "atoms": ["Sc 0.000 0.000 0.000", "N -0.411 -1.224 1.544", "N -0.410 1.933 0.440", "N 2.110 0.010 0.043", "N -2.854 0.032 0.086", "Ga 2.268 -0.611 -1.745", "Ga -2.349 1.880 0.435", "Ga -2.352 -1.203 1.514", "Ga -0.394 -2.243 -2.130", "Ga -0.435 0.555 -3.113", "Ga 0.262 -2.991 1.151", "Ga 0.250 3.094 -0.939", "Ga 0.258 2.437 2.192", "Ga 0.254 -0.581 3.245", "Ga 2.822 1.802 0.403", "Ga 2.818 -1.180 1.449", "Ga -3.041 -0.596 -1.758", "N -0.342 -3.512 -0.618", "N 0.176 2.354 -2.752", "N -0.391 1.222 3.549", "N 2.217 3.024 -0.952", "N 2.202 -2.982 1.120"]}, "run_times": ["r²SCAN+rVV10 relaxation of the unit cell in our DFT code, with starts or steps proposed by the learned potential PET-MAD, and its Berry phases (4 atoms): 25 s on 8 vCPUs (AMD EPYC).", "r²SCAN+rVV10 relaxations and elastic bands of a clean wall in our DFT code, with starts or steps proposed by the learned potential PET-MAD (108 atoms): 1,706 s on 8 vCPUs (AMD EPYC).", "r²SCAN+rVV10 single points in our DFT code, with a search for lower electronic states (108 atoms): 219 s on 8 vCPUs (AMD EPYC).", "r²SCAN+rVV10 relaxations and elastic bands of the clean wall in the defect's cell, in our DFT code, with starts or steps proposed by the learned potential PET-MAD (216 atoms): 3,558 s on 32 vCPUs (AMD EPYC).", "r²SCAN+rVV10 relaxations of the defect with the wall at one place, in our DFT code, with starts or steps proposed by the learned potential PET-MAD, 10 runs (215 atoms): 187 to 435 s each on 16 vCPUs (AMD EPYC, Intel Xeon).", "r²SCAN+rVV10 relaxations in our DFT code, where the defect's forms at the wall's places differed, from each other's: 5 s on 16 vCPUs (AMD EPYC).", "r²SCAN+rVV10 elastic bands of one step of the wall, in our DFT code, with starts or steps proposed by the learned potential PET-MAD, 7 runs (215 atoms): 1,359 to 2,247 s each on 16 vCPUs (AMD EPYC).", "r²SCAN+rVV10 single points in our DFT code, with a search for lower electronic states, 2 runs (215 to 216 atoms): 608 to 7,853 s each on 16 vCPUs (AMD EPYC).", "r²SCAN relaxation of the unit cell in our DFT code, with starts or steps proposed by the learned potential PET-MAD, and its Berry phases (4 atoms): 25 s on 8 vCPUs (AMD EPYC).", "r²SCAN single points in our DFT code, with a search for lower electronic states, 2 runs (215 to 216 atoms): 405 to 3,015 s each on 16 vCPUs (AMD EPYC).", "PBEsol relaxation of the unit cell in our DFT code, with starts or steps proposed by the learned potential PET-MAD, and its Berry phases (4 atoms): 22 s on 8 vCPUs (AMD EPYC).", "PBEsol single points in our DFT code, with a search for lower electronic states, 2 runs (215 to 216 atoms): 394 to 889 s each on 16 vCPUs (AMD EPYC).", "LDA relaxation of the unit cell in our DFT code, with starts or steps proposed by the learned potential PET-MAD, and its Berry phases (4 atoms): 28 s on 8 vCPUs (AMD EPYC).", "LDA single points in our DFT code, with a search for lower electronic states, 2 runs (215 to 216 atoms): 319 to 797 s each on 16 vCPUs (AMD EPYC).", "HSE06 relaxation of the unit cell in our DFT code, with starts or steps proposed by the learned potential PET-MAD (4 atoms): 28 s on 8 vCPUs (AMD EPYC).", "HSE06 single points in our DFT code, with a search for lower electronic states, 2 runs (215 to 216 atoms): 190 to 358 s each on one H200."]}